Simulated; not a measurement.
{"material": "In₀.₁₂₅Al₀.₃₇₅Ga₀.₅N/Al₀.₂₅Ga₀.₇₅N on GaN(0001)", "family": "junctions of wurtzite nitrides and oxides", "design": {"substrate": "GaN", "face": "0001", "first": "In0.125Al0.375Ga0.5N", "second": "Al0.25Ga0.75N"}, "junction": "In₀.₁₂₅Al₀.₃₇₅Ga₀.₅N/Al₀.₂₅Ga₀.₇₅N on GaN(0001)", "substrate": "GaN", "face": "0001", "method": "VASP 6.6.1, with our DFT code for larger cells. Each layer is strained to the substrate's lattice and relaxed in r²SCAN+rVV10. Its band edges are HSE06's, plus the shift that spin–orbit coupling gives the valence edge in r²SCAN. A superlattice of the two, relaxed in r²SCAN, lines them up. An alloy's conduction edge is the centre of its lowest unfolded valley. For the first layer, our DFT code then relaxed the small cell and several random ones of 256 atoms in r²SCAN+rVV10, under the same strain, and calculated their levels in HSE06. The random cells' mean edges take the place of the small cell's. They are lined up with that cell by the mean potential at their atoms. The two programs' energies are matched at the small cell's highest filled and lowest empty levels, and our DFT code's unfolded weights are scaled to match VASP's in the small cell. The superlattice, the spin–orbit shift and the structures that are shown are the small cell's.", "check_against_measurements": {"summary": "Against ten measured wurtzite junctions, all with GaN or ZnO as one side, changes in the barrier for holes were worse than predicting none. That comes from ScAlN on GaN, which missed a second-hand value (Jin et al., 2020, as quoted by Lonergan et al., 2026) by 0.79 eV. Our DFT code gives the same barrier within 0.01, and the cause is unchecked. Scandium was left out of these rules after that was seen. The other nine missed by 0.07 on average, where their measured barriers average only 0.11 and none is over 0.25, so they miss the bar too. Of four barriers for electrons, two came out at about half the measured value, and one at over twice it. Larger barriers are unchecked, and the gaps weren't scored.", "properties": {"barrier for electrons": {"bar": "missed, with only four measured junctions against the six needed, which were 0.18 eV off on barriers that average 0.33", "least_change_taken_as_resolved": "0.35 eV"}, "barrier for holes": {"bar": "missed, with an error in a change of 0.25 eV, or 0.09 without one junction with scandium, where predicting no change has 0.17 and the bar is half of that", "least_change_taken_as_resolved": "0.35 eV"}}, "failed": {"barrier for holes, counting one junction with scandium, which was then left out of the family": "an error in a change of 0.25 eV, against a bar of 0.09 and 0.17 for predicting no change"}}, "limits": "The atoms are at rest and the interfaces abrupt. Each layer is taken as coherent and uniform, whether or not it could be grown so. This method's gaps are mostly too small, by up to about 0.3 eV in cubic III–V compounds, 0.5 in cubic II–VI ones and 0.9 in ZnO, so it can close a narrow gap that is really open. On this polar face the layers' polarisation gives them fields. The barriers are the steps at the interfaces, without those. In the first layer, the small cell lines indium up in a chain, which tends to lift and split its top valence levels. That is why the edges are from larger cells. The splitting and the structures that are shown, the superlattice's too, have the chain, and aren't the random alloy's. The random cells' standard errors are only from the scatter between them, and their edges aren't known to have converged with their size. In the first layer, the highest level of some random cells is a tail state with little of Γ's weight, and their band itself lies lower. The alloy of the second layer has only its small cell. An alloy's small cell can split its top valence bands without any strain, which lifts its valence edge. The small cell also mixes the valleys, so the conduction edge can lie 0.3 eV or more above the cell's lowest level, and is then uncertain by about 0.1. The line-up is the mean over two cuts of the alloy's cell, of which the first is shown. The check against measurements was made without the larger cells, so it doesn't test that step.", "definition": "A barrier is the step in energy that a carrier meets in passing from the first layer into the second, as the mean of the superlattice's two interfaces. For electrons it is the second layer's conduction edge less the first's, and for holes the first layer's valence edge less the second's.", "barriers_eV": {"HSE06": {"electrons": 0.233, "holes": 0.014}, "HSE06 with spin–orbit coupling": {"electrons": 0.233, "holes": 0.014}}, "alignment_as_calculated": "of type I, with both carriers in the first layer, though its smaller barrier is near enough to zero for the method's error to change the type", "fields_along_0001_in_the_superlattices_layers_MV_per_cm": [-0.6, 0.9], "first_layer": {"material": "In0.125Al0.375Ga0.5N", "cell": "one special quasirandom structure of 32 atoms, and 12 random cells of 256 for its edges", "unstrained_a_by_Vegards_law_A": 3.197, "mean_strain_in_plane_percent": -0.47, "strain_along_growth_axis_percent": 0.5, "mean_tensile_stress_in_plane_GPa": -1.8, "mean_bond_lengths_A": {"Al–N": 1.903, "Ga–N": 1.951, "In–N": 2.091}, "band_gap_eV": {"HSE06": 3.437, "HSE06 with spin–orbit coupling": 3.436}, "standard_errors_of_the_random_cells_mean_eV": {"valence_edge": 0.015, "conduction_edge": 0.004, "gap": 0.018}, "small_cells_HSE06_valleys_above_its_own_conduction_edge_eV": {"Γ": [0.0], "U": [1.97, 1.94, 1.94], "K": [2.6], "M": [2.92, 2.81, 2.81]}, "small_cells_r2SCAN_splitting_of_top_two_valence_bands_by_strain_and_its_low_symmetry_eV": 0.23, "small_cells_own_highest_level_above_the_valence_edge_eV": 0.18, "structure_before_relaxing": {"cell_A": [[6.364, 0.0, 0.0], [-3.182, 5.511, 0.0], [0.0, 0.0, 10.367]], "symbols": ["Al", "N", "Ga", "N", "In", "N", "Ga", "N", "Al", "N", "Ga", "N", "In", "N", "Ga", "N", "Ga", "N", "Ga", "N", "Al", "N", "Al", "N", "Ga", "N", "Ga", "N", "Al", "N", "Al", "N"], "positions_A": [[0.0, 1.837, 1.296], [0.0, 1.837, 3.24], [1.591, 0.919, 3.888], [1.591, 0.919, 0.648], [0.0, 1.837, 6.48], [0.0, 1.837, 8.423], [1.591, 0.919, 9.071], [1.591, 0.919, 5.832], [-1.591, 4.593, 1.296], [-1.591, 4.593, 3.24], [0.0, 3.674, 3.888], [0.0, 3.674, 0.648], [-1.591, 4.593, 6.48], [-1.591, 4.593, 8.423], [0.0, 3.674, 9.071], [0.0, 3.674, 5.832], [3.182, 1.837, 1.296], [3.182, 1.837, 3.24], [4.773, 0.919, 3.888], [4.773, 0.919, 0.648], [3.182, 1.837, 6.48], [3.182, 1.837, 8.423], [4.773, 0.919, 9.071], [4.773, 0.919, 5.832], [1.591, 4.593, 1.296], [1.591, 4.593, 3.24], [3.182, 3.674, 3.888], [3.182, 3.674, 0.648], [1.591, 4.593, 6.48], [1.591, 4.593, 8.423], [3.182, 3.674, 9.071], [3.182, 3.674, 5.832]]}, "structure_after_relaxing": {"cell_A": [[6.364, 0.0, 0.0], [-3.182, 5.511, 0.0], [0.0, 0.0, 10.39]], "symbols": ["Al", "N", "Ga", "N", "In", "N", "Ga", "N", "Al", "N", "Ga", "N", "In", "N", "Ga", "N", "Ga", "N", "Ga", "N", "Al", "N", "Al", "N", "Ga", "N", "Ga", "N", "Al", "N", "Al", "N"], "positions_A": [[-0.019, 1.826, 1.28], [-0.022, 1.824, 3.188], [1.598, 0.923, 3.809], [1.56, 0.901, 0.739], [0.01, 1.843, 6.513], [-0.026, 1.822, 8.635], [1.612, 0.931, 9.181], [1.732, 1.0, 5.73], [-1.61, 4.582, 1.28], [-1.613, 4.58, 3.188], [0.007, 3.679, 3.809], [-0.031, 3.656, 0.739], [-1.581, 4.598, 6.513], [-1.617, 4.578, 8.635], [0.021, 3.686, 9.181], [0.141, 3.756, 5.73], [3.191, 1.843, 1.28], [3.196, 1.845, 3.212], [4.756, 0.909, 3.88], [4.791, 0.929, 0.612], [3.183, 1.838, 6.481], [3.214, 1.856, 8.433], [4.757, 0.909, 9.105], [4.652, 0.849, 5.844], [1.6, 4.598, 1.28], [1.605, 4.601, 3.212], [3.165, 3.664, 3.88], [3.2, 3.685, 0.612], [1.592, 4.593, 6.481], [1.623, 4.611, 8.433], [3.166, 3.665, 9.105], [3.061, 3.604, 5.844]]}}, "second_layer": {"material": "Al0.25Ga0.75N", "cell": "one special quasirandom structure of 32 atoms", "unstrained_a_by_Vegards_law_A": 3.162, "mean_strain_in_plane_percent": 0.63, "strain_along_growth_axis_percent": -0.18, "mean_tensile_stress_in_plane_GPa": 3.1, "mean_bond_lengths_A": {"Al–N": 1.901, "Ga–N": 1.952}, "band_gap_eV": {"HSE06": 3.684, "HSE06 with spin–orbit coupling": 3.683}, "HSE06_valleys_above_conduction_edge_eV": {"Γ": [0.0], "U": [1.89, 1.89, 1.88], "K": [2.65], "M": [2.69, 2.66, 2.66]}, "r2SCAN_splitting_of_top_two_valence_bands_by_strain_and_the_cells_low_symmetry_eV": 0.035, "structure_before_relaxing": {"cell_A": [[6.364, 0.0, 0.0], [-3.182, 5.511, 0.0], [0.0, 0.0, 10.217]], "symbols": ["Al", "N", "Ga", "N", "Ga", "N", "Ga", "N", "Ga", "N", "Al", "N", "Ga", "N", "Ga", "N", "Ga", "N", "Ga", "N", "Al", "N", "Ga", "N", "Ga", "N", "Ga", "N", "Al", "N", "Ga", "N"], "positions_A": [[0.0, 1.837, 1.277], [0.0, 1.837, 3.193], [1.591, 0.919, 3.831], [1.591, 0.919, 0.639], [0.0, 1.837, 6.386], [0.0, 1.837, 8.302], [1.591, 0.919, 8.94], [1.591, 0.919, 5.747], [-1.591, 4.593, 1.277], [-1.591, 4.593, 3.193], [0.0, 3.674, 3.831], [0.0, 3.674, 0.639], [-1.591, 4.593, 6.386], [-1.591, 4.593, 8.302], [0.0, 3.674, 8.94], [0.0, 3.674, 5.747], [3.182, 1.837, 1.277], [3.182, 1.837, 3.193], [4.773, 0.919, 3.831], [4.773, 0.919, 0.639], [3.182, 1.837, 6.386], [3.182, 1.837, 8.302], [4.773, 0.919, 8.94], [4.773, 0.919, 5.747], [1.591, 4.593, 1.277], [1.591, 4.593, 3.193], [3.182, 3.674, 3.831], [3.182, 3.674, 0.639], [1.591, 4.593, 6.386], [1.591, 4.593, 8.302], [3.182, 3.674, 8.94], [3.182, 3.674, 5.747]]}, "structure_after_relaxing": {"cell_A": [[6.364, 0.0, 0.0], [-3.182, 5.511, 0.0], [0.0, 0.0, 10.238]], "symbols": ["Al", "N", "Ga", "N", "Ga", "N", "Ga", "N", "Ga", "N", "Al", "N", "Ga", "N", "Ga", "N", "Ga", "N", "Ga", "N", "Al", "N", "Ga", "N", "Ga", "N", "Ga", "N", "Al", "N", "Ga", "N"], "positions_A": [[-0.002, 1.839, 1.278], [-0.004, 1.877, 3.183], [1.586, 0.923, 3.83], [1.555, 0.938, 0.673], [0.0, 1.843, 6.38], [-0.0, 1.839, 8.323], [1.593, 0.923, 8.95], [1.625, 0.94, 5.781], [-1.59, 4.59, 1.278], [-1.56, 4.571, 3.239], [0.001, 3.669, 3.828], [0.002, 3.634, 0.667], [-1.582, 4.59, 6.378], [-1.586, 4.593, 8.329], [0.007, 3.675, 8.951], [0.037, 3.692, 5.725], [3.183, 1.837, 1.269], [3.184, 1.839, 3.212], [4.776, 0.92, 3.839], [4.809, 0.936, 0.664], [3.184, 1.836, 6.385], [3.182, 1.833, 8.281], [4.771, 0.915, 8.94], [4.74, 0.9, 5.8], [1.589, 4.593, 1.28], [1.558, 4.574, 3.233], [3.179, 3.674, 3.85], [3.179, 3.676, 0.641], [1.586, 4.591, 6.372], [1.585, 4.593, 8.271], [3.175, 3.673, 8.927], [3.148, 3.654, 5.81]]}}, "superlattice_before_relaxing": {"cell_A": [[6.364, 0.0, 0.0], [-3.182, 5.511, 0.0], [0.0, 0.0, 30.942]], "symbols": ["Al", "N", "Ga", "N", "In", "N", "Ga", "N", "Al", "N", "Ga", "N", "In", "N", "Ga", "N", "Ga", "N", "Ga", "N", "Al", "N", "Al", "N", "Ga", "N", "Ga", "N", "Al", "N", "Al", "N", "Al", "N", "Ga", "N", "Al", "N", "Ga", "N", "Ga", "N", "Ga", "N", "Ga", "N", "Ga", "N", "Al", "N", "Ga", "N", "Ga", "N", "Ga", "N", "Ga", "N", "Al", "N", "Ga", "N", "Ga", "N", "Ga", "N", "Ga", "N", "Al", "N", "Ga", "N", "Ga", "N", "Ga", "N", "Al", "N", "Ga", "N", "Al", "N", "Ga", "N", "Ga", "N", "Al", "N", "Ga", "N", "Ga", "N", "Ga", "N", "Ga", "N"], "positions_A": [[-0.019, 1.826, 1.28], [-0.022, 1.824, 3.188], [1.598, 0.923, 3.809], [1.56, 0.901, 0.739], [0.01, 1.843, 6.513], [-0.026, 1.822, 8.635], [1.612, 0.931, 9.181], [1.732, 1.0, 5.73], [-1.61, 4.582, 1.28], [-1.613, 4.58, 3.188], [0.007, 3.679, 3.809], [-0.031, 3.656, 0.739], [-1.581, 4.598, 6.513], [-1.617, 4.578, 8.635], [0.021, 3.686, 9.181], [0.141, 3.756, 5.73], [3.191, 1.843, 1.28], [3.196, 1.845, 3.212], [4.756, 0.909, 3.88], [4.791, 0.929, 0.612], [3.183, 1.838, 6.481], [3.214, 1.856, 8.433], [4.757, 0.909, 9.105], [4.652, 0.849, 5.844], [1.6, 4.598, 1.28], [1.605, 4.601, 3.212], [3.165, 3.664, 3.88], [3.2, 3.685, 0.612], [1.592, 4.593, 6.481], [1.623, 4.611, 8.433], [3.166, 3.665, 9.105], [3.061, 3.604, 5.844], [-0.019, 1.826, 11.67], [-0.022, 1.824, 13.577], [1.598, 0.923, 14.199], [1.56, 0.901, 11.129], [-1.61, 4.582, 11.67], [-1.613, 4.58, 13.577], [0.007, 3.679, 14.199], [-0.031, 3.656, 11.129], [3.191, 1.843, 11.67], [3.196, 1.845, 13.602], [4.756, 0.909, 14.27], [4.791, 0.929, 11.002], [1.6, 4.598, 11.67], [1.605, 4.601, 13.602], [3.165, 3.664, 14.27], [3.2, 3.685, 11.002], [-0.002, 1.839, 16.862], [-0.004, 1.877, 18.768], [1.586, 0.923, 19.414], [1.555, 0.938, 16.257], [0.0, 1.843, 21.964], [-0.0, 1.839, 23.907], [1.593, 0.923, 24.535], [1.625, 0.94, 21.365], [-1.59, 4.59, 16.863], [-1.56, 4.571, 18.823], [0.001, 3.669, 19.413], [0.002, 3.634, 16.251], [-1.582, 4.59, 21.963], [-1.586, 4.593, 23.913], [0.007, 3.675, 24.536], [0.037, 3.692, 21.31], [3.183, 1.837, 16.854], [3.184, 1.839, 18.797], [4.776, 0.92, 19.424], [4.809, 0.936, 16.249], [3.184, 1.836, 21.969], [3.182, 1.833, 23.866], [4.771, 0.915, 24.525], [4.74, 0.9, 21.385], [1.589, 4.593, 16.865], [1.558, 4.574, 18.818], [3.179, 3.674, 19.435], [3.179, 3.676, 16.226], [1.586, 4.591, 21.956], [1.585, 4.593, 23.855], [3.175, 3.673, 24.512], [3.148, 3.654, 21.395], [-0.002, 1.839, 27.1], [-0.004, 1.877, 29.006], [1.586, 0.923, 29.652], [1.555, 0.938, 26.495], [-1.59, 4.59, 27.101], [-1.56, 4.571, 29.061], [0.001, 3.669, 29.651], [0.002, 3.634, 26.489], [3.183, 1.837, 27.092], [3.184, 1.839, 29.035], [4.776, 0.92, 29.662], [4.809, 0.936, 26.486], [1.589, 4.593, 27.103], [1.558, 4.574, 29.056], [3.179, 3.674, 29.673], [3.179, 3.676, 26.464]]}, "superlattice_after_relaxing": {"cell_A": [[6.364, 0.0, 0.0], [-3.182, 5.511, 0.0], [0.0, 0.0, 30.942]], "symbols": ["Al", "N", "Ga", "N", "In", "N", "Ga", "N", "Al", "N", "Ga", "N", "In", "N", "Ga", "N", "Ga", "N", "Ga", "N", "Al", "N", "Al", "N", "Ga", "N", "Ga", "N", "Al", "N", "Al", "N", "Al", "N", "Ga", "N", "Al", "N", "Ga", "N", "Ga", "N", "Ga", "N", "Ga", "N", "Ga", "N", "Al", "N", "Ga", "N", "Ga", "N", "Ga", "N", "Ga", "N", "Al", "N", "Ga", "N", "Ga", "N", "Ga", "N", "Ga", "N", "Al", "N", "Ga", "N", "Ga", "N", "Ga", "N", "Al", "N", "Ga", "N", "Al", "N", "Ga", "N", "Ga", "N", "Al", "N", "Ga", "N", "Ga", "N", "Ga", "N", "Ga", "N"], "positions_A": [[0.003, 1.846, 1.285], [-0.004, 1.839, 3.193], [1.61, 0.93, 3.82], [1.558, 0.903, 0.702], [0.013, 1.844, 6.526], [-0.028, 1.821, 8.652], [1.614, 0.932, 9.19], [1.736, 1.003, 5.745], [-1.582, 4.591, 1.28], [-1.591, 4.59, 3.19], [0.02, 3.687, 3.827], [-0.032, 3.652, 0.643], [-1.58, 4.601, 6.526], [-1.62, 4.577, 8.652], [0.022, 3.687, 9.19], [0.145, 3.759, 5.75], [3.194, 1.844, 1.273], [3.2, 1.848, 3.211], [4.765, 0.913, 3.869], [4.82, 0.946, 0.665], [3.19, 1.843, 6.485], [3.217, 1.858, 8.445], [4.756, 0.909, 9.124], [4.659, 0.852, 5.843], [1.597, 4.597, 1.261], [1.606, 4.603, 3.203], [3.174, 3.671, 3.867], [3.226, 3.7, 0.673], [1.6, 4.598, 6.488], [1.627, 4.613, 8.447], [3.165, 3.664, 9.127], [3.067, 3.609, 5.842], [-0.016, 1.828, 11.672], [-0.017, 1.826, 13.571], [1.567, 0.908, 14.245], [1.56, 0.901, 11.138], [-1.606, 4.584, 11.677], [-1.605, 4.585, 13.579], [-0.019, 3.659, 14.241], [-0.031, 3.657, 11.137], [3.182, 1.836, 11.706], [3.177, 1.831, 13.653], [4.776, 0.918, 14.277], [4.785, 0.926, 11.029], [1.59, 4.594, 11.703], [1.583, 4.591, 13.648], [3.18, 3.675, 14.265], [3.195, 3.681, 11.033], [-0.009, 1.835, 16.84], [-0.009, 1.874, 18.747], [1.58, 0.919, 19.398], [1.54, 0.929, 16.215], [-0.005, 1.84, 21.953], [-0.003, 1.837, 23.899], [1.591, 0.922, 24.529], [1.621, 0.938, 21.351], [-1.595, 4.586, 16.845], [-1.565, 4.567, 18.806], [-0.005, 3.664, 19.398], [-0.014, 3.624, 16.206], [-1.587, 4.588, 21.952], [-1.589, 4.592, 23.904], [0.005, 3.674, 24.53], [0.032, 3.689, 21.296], [3.17, 1.829, 16.823], [3.174, 1.834, 18.77], [4.767, 0.915, 19.401], [4.804, 0.932, 16.231], [3.181, 1.834, 21.958], [3.181, 1.832, 23.857], [4.769, 0.913, 24.522], [4.735, 0.897, 21.366], [1.575, 4.583, 16.835], [1.548, 4.567, 18.792], [3.17, 3.669, 19.414], [3.175, 3.673, 16.21], [1.582, 4.589, 21.944], [1.584, 4.593, 23.845], [3.173, 3.672, 24.507], [3.143, 3.651, 21.377], [0.002, 1.841, 27.098], [0.007, 1.884, 29.002], [1.582, 0.922, 29.675], [1.555, 0.938, 26.49], [-1.586, 4.592, 27.1], [-1.548, 4.577, 29.059], [-0.001, 3.667, 29.672], [0.003, 3.634, 26.484], [3.181, 1.836, 27.099], [3.181, 1.837, 29.049], [4.788, 0.928, 29.658], [4.808, 0.935, 26.49], [1.586, 4.59, 27.112], [1.556, 4.573, 29.072], [3.191, 3.68, 29.669], [3.179, 3.676, 26.465]]}, "run_times": ["r²SCAN+rVV10 relaxation of the 32-atom cell in our DFT code (32 atoms): 13 s on 16 vCPUs (AMD EPYC).", "HSE06 levels of the 32-atom cell in our DFT code (32 atoms): 69 s on 16 vCPUs (Intel Xeon).", "r²SCAN+rVV10 relaxation of a random cell of 256 atoms in our DFT code, 12 runs (256 atoms): 131 to 962 s each on 32 vCPUs (AMD EPYC, Intel Xeon).", "HSE06 levels of a random cell of 256 atoms in our DFT code, 6 runs (256 atoms): 112 to 380 s each on 32 vCPUs (AMD EPYC, Intel Xeon).", "HSE06 levels of a random cell of 256 atoms in our DFT code, 6 runs (256 atoms): 15 to 24 s each on one H100."]}